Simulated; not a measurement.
{"formula": "Ag8SnSe6", "space_group": "Pmn2_1", "property": "an insulator's quasiparticle gap, as photoemission measures it", "method": {"name": "G₀W₀, starting from the crystal as relaxed in r²SCAN", "program": "dft", "settings": {"start": "PBE"}, "in_general": "One step of many-body perturbation theory corrects a starting functional's band edges for screened exchange and correlation. Excitons, phonons and spin–orbit coupling, which usually lower absorption edges, are left out. Started from r²SCAN it averaged 0.1 eV above 24 simple solids' measured gaps, and started from HSE06 0.3, scattering by 0.2. From r²SCAN, shallow filled d levels left gaps too narrow, by 1.4 eV in CuCl and 0.5 in ZnO, probably partly because our basis is incomplete. The DFT code calculates the quasiparticle levels. Our own scripts extrapolate them in plane waves and k-points, interpolate the corrections onto the crystal's denser bands, and for heavy atoms may estimate spin–orbit coupling from its effect in r²SCAN."}, "values": {"band_gap_by_G₀W₀_from_PBE_in_eV": null, "least_direct_gap_by_G₀W₀_from_PBE_in_eV": null, "excess_of_the_least_direct_gap_over_the_band_gap_by_G₀W₀_from_PBE_in_eV": null}, "structure": {"cell": {"a": 8.057, "b": 7.843, "c": 11.028}, "sites": [["Ag", "2a", 0, 0.1224, 0], ["Ag", "2a", 0, 0.2096, 0.4288], ["Ag", "4b", 0.2181, 0.6663, 0.0978], ["Ag", "4b", 0.212, 0.612, 0.8244], ["Ag", "4b", 0.1921, 0.0338, 0.2226], ["Sn", "2a", 0, 0.7486, 0.475], ["Se", "2a", 0, 0.3128, 0.2031], ["Se", "2a", 0, 0.5007, 0.6225], ["Se", "2a", 0, 0.7915, 0.9561], ["Se", "2a", 0, 1.0051, 0.613], ["Se", "4b", 0.2405, 0.2538, 0.8479]], "relaxed_in": "r²SCAN", "starting_structure": "a measured one from the Crystallography Open Database"}, "notes_on_the_results": {"notes": ["G₀W₀ from PBE: no result, since PBE leaves this crystal with no gap, or one under 0.1 eV, and so would screen it as a metal."]}, "run_times": {"this_calculation": ["PBE ground state for G₀W₀, with its SCF unconverged (30 atoms, 4 k-points): 76 s on 16 vCPUs (Intel Xeon).", "PBE ground state for G₀W₀, unfinished (30 atoms, 4 k-points): 2.0 min on 16 vCPUs (AMD EPYC).", "Together these used 52 vCPU-minutes."]}}